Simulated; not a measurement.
{"formula": "V(PO4)F", "space_group": "C2/c", "property": "electronic permittivity and Born charges", "method": {"name": "HSE06 perturbation theory, with the ions held, on the structure from r²SCAN+U (U = 1 eV on V), in its magnetic order", "program": "dft", "known_error": "In our tests of HSE06 on 15 magnetic insulators, beside four in which it gave no value or didn't finish, the electronic permittivity was typically 6% from the measured one, and no crystal's mean error was much over 10%, except in two compounds of Eu, whose values were 20 and 51% too high."}, "notes": ["The indices and the reflectance, at normal incidence, hold well below the gap and above the vibrations, and the polarisability is by Clausius and Mossotti's relation. A single permittivity is a mean over directions, and the single index and the reflectance follow from the mean electronic permittivity. The principal indices are listed lowest first, and the birefringence is their spread.", "Tensors have x along a and y in the plane of a and b, and a Born tensor is that of the atom at its site's listed position, with a row for each direction of the field. An element's sites are numbered in the structure's order.", "The structure's stability wasn't tested in HSE06.", "The remaining notes are on the crystal's structure and ground state.", "r²SCAN+U can choose the wrong magnetic order, or give one to a crystal that really has none.", "A U can give moments to a compound with one d electron that really has none, as it does the metal SrVO₃, and VO₂, whose ions really pair."], "caution": "Some of these results are doubtful; see the notes after them.", "values": {"electronic_permittivity": 3.79, "refractive_index": 1.95, "principal_refractive_indices": [1.79, 1.902, 2.133], "birefringence": 0.342, "reflectance_below_the_gap": 0.103, "electronic_polarisability_Å3_per_formula_unit": 9.32, "electronic_permittivity_tensor": [[4.18, 0, -0.6], [0, 3.62, 0], [-0.6, 0, 3.58]], "born_charges_e": [{"site": "V", "mean": 5.57, "tensor": [[6.38, 0.43, -0.92], [2.03, 4.85, -0.27], [-0.83, 1.03, 5.5]]}, {"site": "P", "mean": 5.26, "tensor": [[6.0, 0, -1.01], [0, 4.88, 0], [-1.16, 0, 4.88]]}, {"site": "O1", "mean": -2.58, "tensor": [[-4.0, -0.87, 1.79], [-1.27, -1.62, 0.68], [1.81, 0.41, -2.12]]}, {"site": "O2", "mean": -2.15, "tensor": [[-1.55, 0.72, -0.33], [0.8, -2.98, 1.13], [-0.32, 1.11, -1.91]]}, {"site": "F", "mean": -1.37, "tensor": [[-1.27, 0, -1.0], [0, -0.53, 0], [-1.01, 0, -2.32]]}]}, "structure": {"cell": {"a": 7.175, "b": 7.159, "c": 7.151, "beta": 118.05}, "sites": [["V", "4c", 0.25, 0.25, 0], ["P", "4e", 0, 0.1225, 0.25], ["O", "8f", 0.1044, 0.2525, 0.1537], ["O", "8f", 0.1705, 0.0069, 0.426], ["F", "4e", 0, 0.6663, 0.25]], "relaxed_in": "r²SCAN+U (U = 1 eV on V)", "starting_structure": "a calculated one from the Materials Project"}, "ground_state": {"method": "r²SCAN+U", "program": "dft", "energy_above_hull_meV_per_atom": 0, "magnetic_order": "ferromagnetic", "kind_of_order_is_decided_in_this_method": false}, "notes_on_the_results": {"notes": ["Where the gap without exact exchange is narrow or closed, as it is here, HSE06's electronic permittivity can be far off.", "The remaining notes are on the crystal's structure and ground state.", "The magnetic order is undecided, since the lowest states are too close to rank with confidence.", "The gap depends on the order: in r²SCAN+U and on the same k-points, another state, with opposed spins and no net moment, has a gap that is 0.11 eV wider."]}, "run_times": {"this_property": ["HSE06 single point (14 atoms, 54 k-points, spin-polarised): 2.3 min on 16 vCPUs (AMD EPYC).", "HSE06 DFPT permittivity and Born charges with their ground state (14 atoms, 54 k-points, spin-polarised): 7.5 min on 32 vCPUs (AMD EPYC).", "Together these used 4.6 vCPU-hours."]}}